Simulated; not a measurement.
{"property": "energy of a planar fault", "host": "ZnS", "host_structure": "zinc-blende", "fault": "twin lamella three spacings thick on (1 1 1)", "series": ["The twin lamella three spacings thick on (1 1 1) in zinc-blende crystals", "Planar faults in zinc-blende ZnS"], "definition": "The energy is the excess over the perfect crystal, for each unit of the fault's area. The energy is the whole inclusion's, with both its faces.", "method": "r²SCAN, with plane waves and PAW, in a periodic cell of 36 atoms with no vacuum, and one fault in its 56 Å. The stacking defines the structure, so none was searched for. The atoms and the cell relaxed along the normal, keeping the threefold symmetry. The plane waves faded out smoothly about a cutoff of 360 eV, with Gaussian smearing of 0.01 eV, and energies are taken to zero width. It was relaxed on 7×7×1 k-points, and its energy is on 12×12×1. The DFT code's search for lower electronic states ran on each final structure, and included magnetic ones. HSE06, PBEsol and LDA repeated it as single points on r²SCAN's structures, at 300, 300 and 300 eV. The structures were scaled by 0.994 for PBEsol and 0.983 for LDA, which brings the pure host to that functional's own volume. HSE06 took the coarser mesh, and its energies add r²SCAN's change from that to the finer one. TASK gave band edges alone. There is no spin–orbit coupling, and no vibration or temperature. Neighbours are listed out to 2.85 Å, or to 1.22 times the nearest one's distance if that is more.", "known_errors": "Against measured intrinsic, I2 and single Shockley faults in 20 semiconductors, the median error was 10% (6 mJ/m²) in r²SCAN, 11% in HSE06, 18% in PBEsol and 29% in LDA. r²SCAN missed by a factor of 1.7 to 4.6 in ZnO, where it was low, and in GaN, InN, BeO, ZnS and ZnSe, where it was high. Other stackings' energies weren't checked. Cells half as long again moved 14 faults' energies by 1.2 mJ/m² (0.5%) on average, and at most by 9 (2.5%).", "fault_energy_mJ_per_m2": {"r2SCAN": 11.7, "HSE06": 5.0, "PBEsol": 11.9, "LDA": 15.2}, "agreement": "The methods agree on the sign. They span 10.2, or 93% of their mean size.", "band_edges": {"about": "These are one-electron levels of the repeated cell, with no exciton. Each shift is from the perfect crystal's edge, aligned by the atoms' potentials midway between faults, and a narrowing over the gap means that the bands overlap. r²SCAN looked for the edges at the crystal's valleys and along lines of the plane's zone, and the other functionals took its best k-points, which are in the cell's first two reciprocal vectors. A share is a level's within 7 Å of a fault's middle, where 28% of the atoms lie. A level that the fault binds weakly or repels depends on the faults' spacing, and on the field that their steps of potential leave between them. A shift away from the gap comes from the repetition, and a lone fault has none. Against 12 measured falls of an exciton's energy at stacking faults, HSE06's narrowing had a median error of 23% (0.03 eV). It was within 15% for six of seven faults in 4H-SiC and 78% too large for the (4,1) fault, and 31 to 52% too small in GaN, ZnO and GaAs. Other boundaries' levels weren't checked. Cells half as long again moved five narrowings by 0.02 eV (14%) on average, and more than doubled 3C-SiC's, which is polar.", "HSE06": {"perfect_gap_eV": 3.376, "narrowing_eV": -0.004, "last_filled_level": {"shift_eV": 0.004, "share_near_a_fault": 0.37, "k_in_the_plane": [0.0, 0.0]}, "first_empty_level": {"shift_eV": 0.009, "share_near_a_fault": 0.23, "k_in_the_plane": [0.0, 0.0]}}, "r2SCAN": {"perfect_gap_eV": 2.709, "narrowing_eV": -0.006, "last_filled_level": {"shift_eV": 0.003, "share_near_a_fault": 0.36, "k_in_the_plane": [0.0, 0.0]}, "first_empty_level": {"shift_eV": 0.009, "share_near_a_fault": 0.23, "k_in_the_plane": [0.0, 0.0]}}, "TASK": {"perfect_gap_eV": 3.892, "narrowing_eV": -0.007, "last_filled_level": {"shift_eV": 0.004, "share_near_a_fault": 0.34, "k_in_the_plane": [0.0, 0.0]}, "first_empty_level": {"shift_eV": 0.011, "share_near_a_fault": 0.21, "k_in_the_plane": [0.0, 0.0]}}, "agreement_on_the_narrowing": "Every method is within 0.01 of zero."}, "rise_in_an_electron's_potential_energy_across_the_fault_towards_the_cation_face_eV": {"r2SCAN": 0.021, "HSE06": 0.029, "PBEsol": 0.015, "LDA": 0.005}, "at_the_fault_r2SCAN": {"energy_for_each_cell_of_the_plane_meV": 9.2, "area_of_that_cell_ang2": 12.58, "on_the_coarser_mesh_mJ_per_m2": 11.7, "expansion_along_the_normal_ang": 0.018, "before_relaxing_mJ_per_m2": 12.1, "layers_by_cubic_or_hexagonal_stacking": "ccccccchcchccccccc", "nearest_inequivalent_atoms": [{"element": "S", "height_ang": -3.5, "stacking": "hexagonal", "neighbours_ang": "4 Zn at 2.335", "bader_charge_e": -0.97}, {"element": "Zn", "height_ang": -2.72, "stacking": "cubic", "neighbours_ang": "4 S at 2.334", "bader_charge_e": 0.97}, {"element": "S", "height_ang": -0.39, "stacking": "cubic", "neighbours_ang": "4 Zn at 2.334", "bader_charge_e": -0.97}, {"element": "Zn", "height_ang": 0.39, "stacking": "cubic", "neighbours_ang": "4 S at 2.334", "bader_charge_e": 0.97}, {"element": "S", "height_ang": 2.72, "stacking": "cubic", "neighbours_ang": "4 Zn at 2.336", "bader_charge_e": -0.97}, {"element": "Zn", "height_ang": 3.5, "stacking": "hexagonal", "neighbours_ang": "4 S at 2.337", "bader_charge_e": 0.97}]}, "perfect_crystal_r2SCAN": {"space_group": "F-43m (216)", "unstrained_cell_to_which_the_indices_refer": {"a_ang": 5.39, "b_ang": 5.39, "c_ang": 5.39, "alpha": 90.0, "beta": 90.0, "gamma": 90.0}, "bulk_modulus_at_fixed_shape_and_sites_GPa": 79, "unstrained_gap_eV": 2.71, "atoms": [{"element": "S", "neighbours_ang": "4 Zn at 2.334", "bader_charge_e": -0.97}, {"element": "Zn", "neighbours_ang": "4 S at 2.334", "bader_charge_e": 0.97}]}, "structure_r2SCAN": {"space_group": "P3m1 (156)", "cell_ang": [[3.812, 0.0, 0.0], [1.906, 3.301, 0.0], [0.0, 0.0, 56.036]], "atoms_ang": ["Zn 0.000 0.000 -0.009", "S 0.000 0.000 2.325", "Zn 3.812 2.201 3.103", "S 3.812 2.201 5.437", "Zn 1.906 1.100 6.215", "S 1.906 1.100 8.549", "Zn 0.000 0.000 9.327", "S 0.000 0.000 11.661", "Zn 3.812 2.201 12.439", "S 3.812 2.201 14.773", "Zn 1.906 1.100 15.551", "S 1.906 1.100 17.885", "Zn 0.000 0.000 18.663", "S 0.000 0.000 20.997", "Zn 3.812 2.201 21.780", "S 3.812 2.201 24.118", "Zn 0.000 0.000 24.897", "S 0.000 0.000 27.231", "Zn 1.906 1.100 28.008", "S 1.906 1.100 30.342", "Zn 3.812 2.201 31.125", "S 3.812 2.201 33.463", "Zn 1.906 1.100 34.242", "S 1.906 1.100 36.576", "Zn 0.000 0.000 37.354", "S 0.000 0.000 39.688", "Zn 3.812 2.201 40.466", "S 3.812 2.201 42.800", "Zn 1.906 1.100 43.578", "S 1.906 1.100 45.912", "Zn 0.000 0.000 46.690", "S 0.000 0.000 49.024", "Zn 3.812 2.201 49.802", "S 3.812 2.201 52.136", "Zn 1.906 1.100 52.914", "S 1.906 1.100 55.248"]}, "run_times": ["r²SCAN relaxation of the perfect crystal, in the DFT code (2 atoms): 7 s on 8 vCPUs (AMD EPYC).", "r²SCAN relaxation of a fault, with single points of it and of the perfect crystal, in the DFT code (36 atoms): 260 s on 16 vCPUs (Intel Xeon).", "HSE06 single points on r²SCAN's structures, in the DFT code (36 atoms): 674 s on 16 vCPUs (Intel Xeon Platinum 8488C).", "PBEsol search for the perfect crystal's volume, in the DFT code (2 atoms): 4 s on 8 vCPUs (AMD EPYC).", "PBEsol single points on r²SCAN's structures, in the DFT code (36 atoms): 38 s on 16 vCPUs (Intel Xeon).", "LDA search for the perfect crystal's volume, in the DFT code (2 atoms): 4 s on 8 vCPUs (AMD EPYC).", "LDA single points on r²SCAN's structures, in the DFT code (36 atoms): 45 s on 16 vCPUs (Intel Xeon).", "TASK single points on r²SCAN's structures, in the DFT code (36 atoms): 137 s on 16 vCPUs (Intel Xeon)."]}